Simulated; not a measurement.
{"formula": "AcBrClF", "space_group": "R3m", "property": "lattice thermal conductivity", "of": {"temperature_K": 600}, "method": {"name": "the phonons' Boltzmann equation with three-phonon, four-phonon and isotope scattering, and wave-like tunnelling between branches, on forces from r²SCAN+rVV10", "program": "The DFT code, phono3py 4.13 and FourPhonon 1.3, with our own scripts for the force constants", "known_error": "In our test of r²SCAN+rVV10 near 300 K on 14 crystals of layers or chains, and none of molecules, it was typically a factor of 1.4 from the measured value, and mostly too high."}, "notes": ["Br and Cl are ordered here on sites with like surroundings, over which a real sample may mix them at random. The conductivity is the ordered model's. Scattering by disorder is left out, so the disordered alloy's may be several times lower, above all where it mixes unlike masses.", "The conductivity is a mean over directions, for the perfect lattice as it is at 0 K, whether or not that survives to this temperature.", "The force constants were fitted to the forces in 150 randomly displaced supercells, with Born charges found by perturbation theory with r²SCAN.", "Across weak bonds the value is the least sure: in three layered crystals, other random supercells moved it by 11 to 24%, and the ratio of the best direction to the worst by up to 37%.", "The strongest bonds set the cubic forces' share, which says little of a loosely held atom.", "The carriers' medians are weighted by the heat that each mode carries, and that of the free path needn't be the product of the other two. These medians follow whichever modes still carry the heat, so more scattering can raise them.", "The carriers' speed along a direction is only its part that way, and the figures that name no direction are of the mean.", "Branches are counted from the lowest at each wavevector.", "The phonons' mesh has 3,249 wavevectors, and a listed mode's share of the heat is that of all its equivalent wavevectors together. The modes nearest Γ also stand for the longer waves that the mesh misses, so their shares, and those of the lowest frequencies, depend on the mesh. The four-phonon rates are sampled at random, so the lifetime and share of a mode that is scattered mostly that way can be far off.", "Tunnelling between branches is in the conductivity, and is left out of the shares of the heat and of the medians.", "Ac is taken as one isotope, and the defects that radioactive decay leaves in a real crystal, which lower its conductivity, are left out.", "Wavevectors q are in the reciprocal axes of the conventional cell.", "The vibrations are calculated without spin–orbit coupling, which can shift them with such heavy atoms.", "The remaining notes are on the crystal's structure and ground state.", "The gap of a halide in r²SCAN+rVV10 is typically 25 to 35% too narrow, by our tests."], "caution": "Some of these results are doubtful; see the notes after them.", "structure": {"cell": {"a": 4.347, "c": 19.755}, "sites": [["Ac", "3a", 0, 0, 0], ["Br", "3a", 0, 0, 0.231], ["Cl", "3a", 0, 0, 0.4215], ["F", "3a", 0, 0, 0.6664]], "relaxed_in": "r²SCAN+rVV10", "starting_structure": "a calculated one from the Alexandria database"}, "values": {"conductivity_W_per_m_K": 1.2, "conductivity_by_axis_W_per_m_K": {"a": 1.6, "b": 1.6, "c": 0.32}, "isotopically_pure_conductivity_W_per_m_K": 1.2, "conductivity_in_100_nm_grains_W_per_m_K": 0.97, "conductivity_by_axis_within_one_100_nm_grain_W_per_m_K": {"a": 1.3, "b": 1.3, "c": 0.26}, "frequency_below_which_heat_is_carried_in_100_nm_grains_cm-1": {"50%": 47, "90%": 98}, "percent_of_heat_by_the_lowest_three_branches_in_100_nm_grains": 89, "lattice_thermal_diffusivity_mm2_per_s": 0.77, "isochoric_heat_capacity_MJ_per_m3_K": 1.51, "heat_carriers": {"median_free_path_nm": 8.6, "median_speed_km_per_s": 2.2, "median_lifetime_ps": 3.1, "percent_of_heat_capacity_that_carries_half_the_heat": 1.7}, "heat_carriers_along_the_best_direction": {"median_speed_km_per_s": 1.9, "median_lifetime_ps": 2.9, "percent_of_heat_capacity_that_carries_half_the_heat": 1.0}, "heat_carriers_along_the_worst_direction": {"median_speed_km_per_s": 0.95, "median_lifetime_ps": 9.5, "percent_of_heat_capacity_that_carries_half_the_heat": 0.32}, "frequency_below_which_heat_is_carried_cm-1": {"50%": 37, "90%": 88}, "percent_of_heat_by_frequency_cm-1": {"0 to 20": 15, "20 to 40": 39, "40 to 60": 15, "60 to 80": 17, "80 to 100": 6, "100 to 120": 2, "120 to 140": 1, "over 140": 5}, "percent_of_heat_by_branch": {"1": 16, "2": 33, "3": 43, "4": 2, "5": 1, "6": 1, "7 to 12": 5}, "modes_that_carry_the_most_heat": [{"branch": 3, "at": "q = (1/19, 0, 0)", "equivalent_wavevectors": 6, "frequency_cm-1": 20, "speed_km_per_s": 4.3, "lifetime_ps": 28, "percent_of_heat": 5.5}, {"branch": 3, "at": "q = (0, 1/19, 1/3)", "equivalent_wavevectors": 6, "frequency_cm-1": 21, "speed_km_per_s": 3.8, "lifetime_ps": 23, "percent_of_heat": 3.8}, {"branch": 2, "at": "q = (1/19, 0, 0)", "equivalent_wavevectors": 6, "frequency_cm-1": 11, "speed_km_per_s": 2.3, "lifetime_ps": 56, "percent_of_heat": 3.1}, {"branch": 3, "at": "q = (1/19, 0, 1/3)", "equivalent_wavevectors": 6, "frequency_cm-1": 22, "speed_km_per_s": 3.9, "lifetime_ps": 14, "percent_of_heat": 2.4}, {"branch": 3, "at": "q = (1/19, 1/19, 1/3)", "equivalent_wavevectors": 12, "frequency_cm-1": 35, "speed_km_per_s": 4.0, "lifetime_ps": 8.0, "percent_of_heat": 2.2}, {"branch": 3, "at": "q = (1/19, 1/19, 0)", "equivalent_wavevectors": 6, "frequency_cm-1": 34, "speed_km_per_s": 4.1, "lifetime_ps": 12, "percent_of_heat": 1.7}, {"branch": 3, "at": "q = (0, 0, 1/3)", "equivalent_wavevectors": 2, "frequency_cm-1": 11, "speed_km_per_s": 1.8, "lifetime_ps": 70, "percent_of_heat": 1.2}, {"branch": 2, "at": "q = (1/19, 1/19, 1/3)", "equivalent_wavevectors": 12, "frequency_cm-1": 20, "speed_km_per_s": 2.2, "lifetime_ps": 14, "percent_of_heat": 1.2}], "heat_capacity_weighted_anharmonic_linewidth_percent_of_frequency": 6.0, "cubic_forces_at_classical_thermal_displacements_percent_of_harmonic": 26, "four_phonon_percent_of_heat_carrying_phonons_scattering": 22, "tunnelling_percent_of_conductivity": 9}, "ground_state": {"method": "r²SCAN+rVV10", "program": "dft", "energy_above_hull_meV_per_atom": 30, "magnetic_order": "none"}, "notes_on_the_results": {"notes": ["The conductivity would be 32% higher without four-phonon scattering, and 1% lower in the relaxation-time approximation.", "Our own correction for the longest sound waves, which phono3py's mesh samples poorly, gives 8% of the conductivity.", "The grains' walls are taken to scatter every phonon. The conductivity in grains includes 0.10 W/(m K) of tunnelling, which was calculated again with the walls' scattering added to the modes' widths. The values by axis within one grain include tunnelling.", "Tunnelling isn't calculated again for the mean values without four-phonon scattering and with one isotope of each element, but is held at 0.10 W/(m K).", "By the fitted force constants, the lowest optical mode at Γ is 97 cm⁻¹, moving the atoms mostly perpendicular to c, with 77% of its kinetic energy on Br and 21% on Ac; and the lowest mode of the waves that double the cell, at q = (0, 0, 3/2), is 21 cm⁻¹, moving the atoms mostly perpendicular to c, with 67% of its kinetic energy on Ac and 19% on Br. Under 40 cm⁻¹ the fit can be off by tens of cm⁻¹, and can hide a weak instability. A mode can be low because its atoms are heavy, so these shares needn't show which atom is held most loosely.", "At 600 K its phonons are strongly damped. Heat then also shifts their frequencies, which is left out, and can change the value by a third or more.", "A separate calculation of its harmonic spectrum, by frozen waves, found no imaginary mode at its own wavevectors."]}, "run_times": {"this_property": ["Drawing of randomly displaced supercells: 1 s on 4 vCPUs (AMD EPYC).", "r²SCAN+rVV10 single point, 142 runs: from 60 s (16 atoms, 6 k-points) to 3.4 min (28 atoms, 2×2×2 k-mesh) on 4 vCPUs (Intel Xeon), summing to 4.6 h.", "r²SCAN+rVV10 single point, 12 runs (32 atoms): from 24 s (2×2×2 k-mesh) to 79 s (12 k-points) on 16 vCPUs, summing to 9.7 min.", "r²SCAN DFPT permittivity and Born charges with their ground state (4 atoms, 108 k-points, 144-point k-mesh for the field's response in a reduced basis, 400-point k-mesh for the sum of the electric susceptibility): 2.5 min on 4 vCPUs (Intel Xeon).", "phono3py and FourPhonon, phonon Boltzmann transport with three-phonon scattering and randomly sampled four-phonon processes, after a fit of force constants to given forces (4 atoms, 3,249 three-phonon q-points): 2.3 min on 16 vCPUs (AMD EPYC).", "Together these used 22 vCPU-hours."]}}